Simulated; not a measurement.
{"formula": "Ba2PdIn3", "space_group": "Cm", "property": "electric field gradients and quadrupole couplings", "method": {"name": "r²SCAN", "program": "our DFT code", "known_error": "In our tests on 74 crystals, 83 quadrupole couplings of various elements lay typically 10% from the measured ones, and within 25% four times in five, though small ones can be far off."}, "notes": ["The gradients are for atoms at rest. Vzz is the tensor's principal value of largest size. A coupling is the size of eQVzz/h, for the isotope's tabulated quadrupole moment Q (Stone, IAEA, INDC(NDS)-0833, 2021). A site's number counts its element's sites in the structure's order.", "Spin–orbit coupling is left out, which can move the gradients at and beside In. In our tests it moved some heavy elements' by next to nothing, and Bi's in Bi₂Se₃ by over half.", "The gradient at Pd is what is left of large parts that cancel. In our repeats of gradients over 0.3 × 10²¹ V/m² that passed our other checks, our DFT code's and VASP's sizes differed by over a quarter at 3 of 36 sites of Pd and 12 of 55 of Pt."], "caution": "Some of these results are doubtful; see the notes after them.", "structure": {"cell": {"a": 12.287, "b": 4.808, "c": 8.175, "beta": 129.59}, "sites": [["Ba", "2a", 0, 0, 0], ["Ba", "2a", 0.1315, 0, 0.599], ["Pd", "2a", 0.4159, 0, 0.5901], ["In", "2a", 0.3725, 0, 0.2104], ["In", "2a", 0.697, 0, 0.9805], ["In", "2a", 0.7702, 0, 0.4079]], "relaxed_in": "r²SCAN", "starting_structure": "a calculated one from the Alexandria database"}, "values": {"sites": {"Ba1": {"Vzz_1e21_V_per_m2": 5.6, "asymmetry": 0.45, "isotope": "137Ba", "quadrupole_coupling_size_MHz": 32.0, "highest_NQR_line_MHz": 16.5}, "Ba2": {"Vzz_1e21_V_per_m2": 5.63, "asymmetry": 0.5, "isotope": "137Ba", "quadrupole_coupling_size_MHz": 32.1, "highest_NQR_line_MHz": 16.7}, "Pd": {"Vzz_1e21_V_per_m2": 6.18, "asymmetry": 0.83, "isotope": "105Pd", "quadrupole_coupling_size_MHz": 98.6, "highest_NQR_line_MHz": 26.8}, "In1": {"Vzz_1e21_V_per_m2": 7.14, "asymmetry": 0.12, "Vzz_axis": "at 53° to its shortest bond (to Pd)", "isotope": "115In", "quadrupole_coupling_size_MHz": 133, "highest_NQR_line_MHz": 22.2}, "In2": {"Vzz_1e21_V_per_m2": -2.03, "asymmetry": 0.08, "Vzz_axis": "at 84° to its shortest bond (to Pd)", "isotope": "115In", "quadrupole_coupling_size_MHz": 37.8, "highest_NQR_line_MHz": 6.3}, "In3": {"Vzz_1e21_V_per_m2": 12.3, "asymmetry": 0.53, "Vzz_axis": "at 71° to its shortest bond (to Pd)", "isotope": "115In", "quadrupole_coupling_size_MHz": 230, "highest_NQR_line_MHz": 37.4}}}, "ground_state": {"method": "r²SCAN", "program": "our DFT code", "energy_above_hull_meV_per_atom": 37, "magnetic_order": "none"}, "notes_on_the_results": {"notes": ["By Löwdin's projections, In1's p orbital along the axis of Vzz holds 0.64 electrons, and the two across it 0.70 each on average; In2's p orbital along the axis of Vzz holds 0.78 electrons, and the two across it 0.73 each on average; In3's p orbital along the axis of Vzz holds 0.58 electrons, and the two across it 0.71 each on average. These counts move charge from anions to cations, so they compare only between sites with like neighbours, and to about 0.03 electron. In our tests an imbalance of under 0.2 electron followed the gradient poorly.", "At Ba1, Ba2 and Pd, a coarser mesh of k-points may change the gradient by up to a quarter, or by 0.04 × 10²¹ V/m² where it is small.", "Where the asymmetry is near 1, Vzz's sign and axis say little."]}, "run_times": {"this_property": ["Our DFT code, r²SCAN single point with electric field gradients, 2 runs (6 atoms): 23 s (1,080 k-points) and 39 s (2,304 k-points) on 16 vCPUs (AMD EPYC).", "Our DFT code, r²SCAN single point (6 atoms, 480 k-points): 44 s on 4 vCPUs (AMD EPYC).", "Together these used 19 vCPU-minutes."]}}